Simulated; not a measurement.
{"formula": "Ba5Pd2", "space_group": "C2/c", "property": "Bader charges", "method": {"name": "r²SCAN, with Bader's analysis of the density", "program": "our DFT code", "known_error": "In our tests on over 100 crystals, our DFT code's and VASP's mean charges of an element differed by 0.01 e in the median, and by about 0.3 e at most, in perchlorates, where our DFT code's match a calculation with all the electrons."}, "notes": ["Sites are numbered by element in the order of the structure's list, and are given only where an element's atoms differ by 0.05 e or more.", "A Bader charge is not an oxidation state: in a salt it's usually smaller, and in an alloy it also counts how the atoms share the space.", "Our own script averages the atoms' charges, and gives any maximum of the density on a bond between two like atoms of a non-metal or metalloid to those atoms.", "Electrons between the atoms, as in an electride, count as an atom's unless the density has a maximum there."], "structure": {"cell": {"a": 19.011, "b": 7.575, "c": 8.4, "beta": 96.16}, "sites": [["Ba", "4e", 0, 0.0621, 0.25], ["Ba", "8f", 0.0936, 0.4131, 0.9081], ["Ba", "8f", 0.21, 0.07, 0.324], ["Pd", "8f", 0.1118, 0.2087, 0.5834]], "relaxed_in": "r²SCAN", "starting_structure": "a calculated one, made by putting other elements into a structure from the Materials Project or the Crystallography Open Database and relaxing it with the learned potential PET-OMat"}, "values": {"mean_charges_e": {"Ba": 0.74, "Pd": -1.86}, "charges_of_unlike_sites_e": {"Ba1": 0.94, "Ba2": 0.69, "Ba3": 0.69}, "mean_basin_volumes_Å3": {"Ba": 41.7, "Pd": 46.2}}, "ground_state": {"method": "r²SCAN", "program": "our DFT code", "energy_above_hull_meV_per_atom": 30, "magnetic_order": "none"}, "run_times": {"this_property": ["Our DFT code, r²SCAN single point with Bader charges (14 atoms, 162 k-points): 28 s on 16 vCPUs (AMD EPYC)."]}}